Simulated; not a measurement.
{"formula": "AcAlWO6", "space_group": "P-31c", "property": "effective masses", "method": {"name": "r²SCAN without spin–orbit coupling or phonons, as the bare bands' conductivity masses, averaged over each edge's carriers at 300 K", "program": "The DFT code and BoltzTraP2 26.3.1", "known_error": "In our tests against HSE06 with spin–orbit coupling, r²SCAN's mean masses were 8% off for the electrons of 12 semiconductors and 13% off for the holes of nine, which were mostly too light."}, "notes": ["A carrier's mass is the harmonic mean over directions.", "The distance to the next band is the least at one k-point, among the states within 0.1 eV of the edge.", "A density-of-states mass gives the effective density of states at 300 K, and can lie under the conductivity mass where a band isn't parabolic.", "Spin–orbit coupling on its heavy atoms can change the masses markedly.", "The remaining notes are on the crystal's structure and ground state.", "In a wide-gap oxide of Ti, V, Nb, Ta, Mo or W, the gap in r²SCAN is typically 0 to 15% below the measured edge of absorption, by our tests.", "With spin–orbit coupling a gap in r²SCAN is usually too narrow, so it needn't be nearer the real one than the gap without."], "values": {"electron_mass_mₑ": 1.5, "electron_masses_by_direction_mₑ": {"in the ab plane": 1.2, "along c": 2.5}, "electron_density_of_states_mass_mₑ": 1.4, "effective_density_of_conduction_states_at_300_K_per_cm3": 4.3e+19, "conduction_bottom_at": "Γ", "distance_to_the_next_conduction_band_eV": 0.03, "hole_mass_mₑ": 1.4, "hole_masses_by_direction_mₑ": {"in the ab plane": 1.6, "along c": 1.2}, "hole_density_of_states_mass_mₑ": 1.3, "effective_density_of_valence_states_at_300_K_per_cm3": 3.5e+19, "valence_top_at": "Γ", "distance_to_the_next_valence_band_eV": 0.26}, "structure": {"cell": {"a": 5.095, "c": 10.693}, "sites": [["Al", "2c", "1/3", "2/3", 0.25], ["Ac", "2b", 0, 0, 0], ["W", "2d", "2/3", "1/3", 0.25], ["O", "12i", 0.0018, 0.3879, 0.1493]], "relaxed_in": "r²SCAN", "starting_structure": "a calculated one from the Alexandria database"}, "ground_state": {"method": "r²SCAN", "program": "dft", "energy_above_hull_meV_per_atom": 42, "magnetic_order": "none"}, "run_times": {"this_property": ["r²SCAN single point with band energies, 2 runs (18 atoms, 48 k-points): 22 s (bands at 3 k-points) and 35 s (bands at 35 k-points) on 4 vCPUs (Intel Xeon).", "r²SCAN single point with band energies, 4 runs (18 atoms, 48 k-points): from 8 s (bands at 61 k-points) to 40 s (bands at 320 k-points) on 16 vCPUs (Intel Xeon), summing to 97 s.", "BoltzTraP2, band interpolation and Boltzmann transport (18 atoms, 8 bands, 198 irreducible k-points): 15 s on 4 vCPUs (AMD EPYC).", "Together these used 31 vCPU-minutes."]}}